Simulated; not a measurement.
{"formula": "Ag2CoGaF7", "space_group": "Imma", "property": "band gap", "method": {"name": "HSE06, without phonons or spin–orbit coupling", "program": "dft", "known_error": "In our tests on 44 magnetic insulators of 3d metals, HSE06 missed the measured gap, mostly an edge of absorption, by 0.7 eV on average, and was usually too wide."}, "notes": ["Excitations within a partly filled d shell can absorb light far below this gap.", "The remaining notes are on the crystal's structure and ground state.", "r²SCAN+U can choose the wrong magnetic order, or give one to a crystal that really has none."], "values": {"band_gap_eV": 2.9, "gap_type": "direct", "valence_top_at": "Γ", "conduction_bottom_at": "Γ", "least_direct_gap_eV": 2.9, "sizes_of_the_largest_moments_within_atomic_spheres_μB": {"Co": 2.64}}, "structure": {"cell": {"a": 7.3, "b": 10.249, "c": 7.751}, "sites": [["Ag", "4a", 0, 0, 0], ["Ag", "4c", 0.25, 0.25, 0.25], ["Co", "4d", 0.25, 0.25, 0.75], ["Ga", "4b", 0, 0, 0.5], ["F", "4e", 0, 0.25, 0.8539], ["F", "8h", 0, 0.0867, 0.2812], ["F", "16j", 0.1879, 0.1155, 0.5651]], "relaxed_in": "r²SCAN+U (U = 2.3 eV on Co)", "starting_structure": "a calculated one from the Materials Cloud three-dimensional crystals database, as copied in the data set Massive Atomic Diversity"}, "ground_state": {"method": "r²SCAN+U", "program": "dft", "energy_above_hull_meV_per_atom": 9, "band_gap_eV": 1.88, "magnetic_order": "antiferromagnetic"}, "run_times": {"this_property": ["HSE06 single point (22 atoms, 3×3×3 k-mesh, spin-polarised): 52 s on 16 vCPUs (AMD EPYC)."]}}